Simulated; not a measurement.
{"formula": "SiO2", "space_group": "Cmcm", "property": "refractive index and optical absorption", "method": {"name": "r²SCAN by independent particles, moved to HSE06's gap, without excitons, local fields, phonons or spin–orbit coupling", "program": "dft", "known_error": "In our tests on 54 crystals with direct gaps over 1.2 eV, it missed the refractive index measured below the gap by 3% on average, while Abbe numbers were about a quarter too high, and absorption near the edge was often only half the measured."}, "notes": ["The onsets share the error of HSE06's gap. In our tests on 19 crystals other than halides to which it gave over 6 eV, HSE06 missed the measured gap, mostly an edge of absorption, by 0.65 eV on average, and was usually too narrow.", "The remaining notes are on the crystal's structure and ground state.", "A crystal with this formula and space group has been made, but this one began from another, predicted structure, and needn't have the same arrangement of atoms.", "The gap in r²SCAN is typically 20 to 30% too narrow, by our tests."], "caution": "The crystal's structure or ground state is in some doubt; see the notes after the results.", "values": {"refractive_index_at_long_wavelengths": 1.39, "electronic_permittivity": 1.93, "refractive_index_at_589_nm": 1.4, "birefringence_at_long_wavelengths": 0.001, "birefringence_at_589_nm": 0.001, "abbe_number": 87, "onset_of_direct_absorption_at_1_per_μm_eV": 9.12, "onset_above_band_gap_eV": 1.88, "onset_of_direct_absorption_at_10_per_μm_eV": 9.54, "direct_absorption_at_589_nm_per_μm": 0, "efficiency_of_an_ideal_solar_cell_0.5_μm_thick_by_direct_absorption_percent": 0.0}, "measured": ["Measured on SiO2 (α-quartz, P3121): electronic permittivity 2.4.", "Measured on SiO2 (amorphous): electronic permittivity 2.13.", "Measured on SiO2 (amorphous): electronic permittivity 2.25.", "Measured on SiO2 (quartz, P3121): refractive index 1.55 (average index).", "Measured on SiO2 (quartz): refractive index 1.544 (at 589 nm, uniaxial crystal).", "Measured on SiO2 (amorphous): refractive index 1.46 (glass).", "Measured on SiO2 (phase not stated): size of the birefringence 0.009.", "Measured on SiO2 (quartz, P3121): size of the birefringence 0.009 (amethyst quartz).", "Measured on SiO2 (quartz (amethyst), P3121): size of the birefringence 0.009 (single crystal)."], "structure": {"cell": {"a": 7.504, "b": 16.2, "c": 5.232}, "sites": [["Si", "4c", 0, 0.0569, 0.25], ["Si", "8g", 0.2065, 0.6962, 0.25], ["O", "4a", 0, 0, 0], ["O", "4c", 0, 0.6697, 0.25], ["O", "8d", 0.25, 0.25, 0], ["O", "8g", 0.1763, 0.1134, 0.25]], "relaxed_in": "r²SCAN", "starting_structure": "a calculated one from the Alexandria database"}, "ground_state": {"method": "r²SCAN", "program": "dft", "energy_above_hull_meV_per_atom": 22, "magnetic_order": "none"}, "notes_on_the_results": {"notes": ["Every transition is moved up by 1.06 eV, which makes the least direct gap 7.24 eV, as in HSE06. That is also its band gap.", "The transition across r²SCAN's least direct gap, at Γ, is forbidden or nearly so: its Kane energy 2|p|²/m is under 0.01 eV. The first transition at that point whose mean Kane energy is 1 eV or more lies 1.95 eV higher.", "Direct absorption that is under 1 per μm, but can still matter in a thick piece, begins at the least direct gap of 7.24 eV.", "The polarisations' onsets lie close together: their spread, from where one reaches 1 per μm to where all do, is 0.01 eV.", "Up to 14 eV, the mean ε₂, smoothed by 0.1 eV, has peaks of 2.1 at 11.6 eV and 2.0 at 13.2 eV.", "The remaining notes are on the crystal's structure and ground state.", "The crystal lies 22 meV per atom above another structure of this formula, a measured one (COD 9005017) in space group P3_221."]}, "run_times": {"this_property": ["HSE06 single point with band energies (18 atoms, 24 k-points, bands at 3 k-points): 20 s on 16 vCPUs (AMD EPYC).", "r²SCAN single point with independent-particle optics (18 atoms, 48 k-points, 117 bands, k·p interpolation between the k-points): 2.0 min on 4 vCPUs (Intel Xeon).", "r²SCAN single point with independent-particle optics (18 atoms, 48 k-points, 1 k-point for the optics, 43 empty bands): 36 s on 4 vCPUs (Intel Xeon).", "Together these used 16 vCPU-minutes."]}}